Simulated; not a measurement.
{"formula": "Y2Cu2Si3", "space_group": "Cmcm", "property": "relaxed structure and formation energy", "method": {"name": "r²SCAN", "program": "dft", "known_error": "On alloys and other crystals with few anions or none in our tests, it missed measured formation enthalpies by 0.05 eV per atom and volumes by 1.5% on average. Its competing phases and elements may have used any of our builds. Put on one zero, their energies agreed within 0.13 meV per atom in nine of ten, but about one magnetic run in fifty ended in another state."}, "notes": ["A learned potential took the relaxation's first steps, and DFT finished it. No distortion of lower symmetry was looked for, except any that an order of spins or orbitals brings, so the crystal may be unstable against one.", "The hull is built from a list of measured and predicted phases of these elements, in the same method. Most of those were relaxed by a learned potential and then loosely by DFT, which in a few left the potential's cell as it was.", "In our tests the cohesive energies of 22 transition metals missed by 0.4 eV per atom on average, and a compound carries its elements' errors in proportion.", "The states at the Fermi level are averaged over about 0.1 eV.", "A label such as Y1 counts that element's sites, in the structure's order.", "The formation energy is relative to hcp Y (ferromagnetic in r²SCAN, unlike the real metal; the moments lower that metal by about 40 meV per Y atom), fcc Cu and diamond Si.", "Our list of phases has no other structure of this formula, so none was compared."], "values": {"formation_energy_eV_per_atom": -0.695, "energy_above_hull_meV_per_atom": 41, "cohesive_energy_eV_per_atom": 4.99, "band_gap_eV": 0.0, "states_at_fermi_level_per_eV_per_atom": 0.21, "unenhanced_sommerfeld_coefficient_mJ_per_K2_per_mol_of_atoms": 0.5, "density_g_per_cm3": 5.38, "volume_Å3_per_atom": 17.16, "magnetic_order": "none", "dimensions_of_bonding": 3, "is_polar": false, "nearest_neighbours_Å": {"Si–Si": 2.34, "Cu–Si": 2.38, "Y–Si": 2.94}, "neighbours": {"Y1": "9 Si (4 at 2.96, 1 at 3.00 and 4 at 3.11 Å), 4 Cu at 3.42 Å and 5 Y (1 at 3.67, 2 at 3.75 and 2 at 3.78 Å)", "Y2": "6 Si (4 at 2.94 and 2 at 2.96 Å), 6 Cu (2 at 2.96 and 4 at 2.97 Å) and 1 Y at 3.67 Å [2 more Si at 3.47 Å]", "Cu": "4 Si (1 at 2.38, 2 at 2.50 and 1 at 2.57 Å), 1 Cu at 2.48 Å and 5 Y (1 at 2.96, 2 at 2.97 and 2 at 3.42 Å) [2 more Cu at 3.10 Å]", "Si1": "6 Cu (4 at 2.50 and 2 at 2.57 Å) and 3 Y (2 at 2.96 and 1 at 3.00 Å) [2 more Y at 3.47 Å]", "Si2": "2 Si at 2.34 and 2.37 Å, 1 Cu at 2.38 Å and 6 Y (2 at 2.94, 2 at 2.96 and 2 at 3.11 Å)"}, "lowest_mixture_of_other_formulas": [{"formula": "Y3Cu2Si4", "space_group": "C2/m", "share_of_atoms": 0.643, "formation_energy_eV_per_atom": -0.794, "structure_is_from": "Alexandria"}, {"formula": "YCu2Si2", "space_group": "I4/mmm", "share_of_atoms": 0.357, "formation_energy_eV_per_atom": -0.632, "structure_is_from": "the Materials Project"}], "energy_above_that_mixture_meV_per_atom": 41}, "structure": {"cell": {"a": 4.172, "b": 17.525, "c": 6.571}, "sites": [["Y", "4c", 0, 0.0513, 0.25], ["Y", "4c", 0, 0.842, 0.25], ["Cu", "8f", 0, 0.3114, 0.5613], ["Si", "4c", 0, 0.2224, 0.25], ["Si", "8f", 0, 0.4384, 0.0693]], "relaxed_in": "r²SCAN", "before_relaxation": {"source": "a calculated one from the Alexandria database", "space_group": "Cmcm", "cell": {"a": 4.179, "b": 17.604, "c": 6.607}, "sites": [["Y", "4c", 0, 0.0516, 0.25], ["Y", "4c", 0, 0.8429, 0.25], ["Cu", "8f", 0, 0.3109, 0.5605], ["Si", "4c", 0, 0.2224, 0.25], ["Si", "8f", 0, 0.4384, 0.069]]}}, "notes_on_the_results": {"notes": ["The relaxed crystal is itself among the listed phases, one from Alexandria.", "No lower state came from starting with parallel spins.", "Its electrons could fill whole bands, but these overlap the next by at least 0.71 eV."]}, "run_times": {"relaxation_and_ground_state": ["The learned potential PET-MAD, first guess at the structure, which DFT may not use (14 atoms): 11 s on 4 vCPUs (AMD EPYC).", "r²SCAN single point, 2 runs (14 atoms): 15 s (48 k-points, spin-polarised) and 15 s (162 k-points, light settings) on 4 vCPUs (AMD EPYC).", "r²SCAN single point, 3 runs (14 atoms): from 9 s (162 k-points, spin-polarised, light settings) to 11 s (360 k-points) on 16 vCPUs (AMD EPYC), summing to 30 s.", "r²SCAN relaxation (14 atoms, 162 k-points, 5 steps): 12 s on 16 vCPUs (AMD EPYC).", "r²SCAN single point with band energies, 4 runs (14 atoms, 200 k-points): from 8 s (bands at 30 k-points) to 22 s (bands at 512 k-points) on 16 vCPUs (AMD EPYC), summing to 56 s.", "Together these used 29 vCPU-minutes."]}}